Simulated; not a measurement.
{"formula": "Mg3Zr", "space_group": "P4/mmm", "property": "Bader charges", "method": {"name": "r²SCAN, with Bader's analysis of the density", "program": "our DFT code", "known_error": "In our tests on over 100 crystals, our DFT code's and VASP's mean charges of an element differed by 0.01 e in the median, and by about 0.3 e at most, in perchlorates, where our DFT code's match a calculation with all the electrons."}, "notes": ["Sites are numbered by element in the order of the structure's list, and are given only where an element's atoms differ by 0.05 e or more.", "A Bader charge is not an oxidation state: in a salt it's usually smaller, and in an alloy it also counts how the atoms share the space.", "Our own script averages the atoms' charges, and gives any maximum of the density on a bond between two like atoms of a non-metal or metalloid to those atoms.", "Electrons between the atoms, as in an electride, count as an atom's unless the density has a maximum there."], "caution": "The crystal's structure or ground state is in some doubt; see the notes after the results.", "structure": {"cell": {"a": 3.186, "c": 8.76}, "sites": [["Mg", "1a", 0, 0, 0], ["Mg", "2h", 0.5, 0.5, 0.2469], ["Zr", "1b", 0, 0, 0.5]], "relaxed_in": "r²SCAN", "starting_structure": "a calculated one from the Alexandria database"}, "values": {"mean_charges_e": {"Mg": 0.52, "Zr": -1.56}, "charges_of_unlike_sites_e": {"Mg1": -0.46, "Mg2": 1.01}, "mean_basin_volumes_Å3": {"Mg": 16.4, "Zr": 39.7}}, "ground_state": {"method": "r²SCAN", "program": "our DFT code", "energy_above_hull_meV_per_atom": 13, "magnetic_order": "antiferromagnetic", "kind_of_order_is_decided_in_this_method": false}, "notes_on_the_results": {"notes": ["The remaining notes are on the crystal's structure and ground state.", "The magnetic order is undecided, since the lowest states are too close to rank with confidence. DFT often gives a metal weak moments that the real one lacks, so this one's may not be real.", "In its magnetic order, a distortion shifts atoms by up to 0.02 Å, which is averaged out in the structure that is given."]}, "run_times": {"this_property": ["Our DFT code, r²SCAN single point with Bader charges, 2 runs (16 atoms, 640 k-points, spin-polarised): 89 s to 1.9 min each on 16 vCPUs (AMD EPYC)."]}}